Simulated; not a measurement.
{"formula": "Cs2Ni3Se4", "space_group": "Fmmm", "property": "lattice thermal conductivity", "of": {"temperature_K": 600}, "method": {"name": "the phonons' Boltzmann equation with three-phonon, four-phonon and isotope scattering, and wave-like tunnelling between branches, on forces from r²SCAN+rVV10", "program": "The DFT code, phono3py 4.13 and FourPhonon 1.3, with our own scripts for the force constants", "known_error": "In our tests near 300 K, some in PBEsol, crystals that were too anharmonic for this method or had imaginary modes came out at 0.3 to 4 times the measured value."}, "notes": ["The crystal is taken as perfectly ordered, and any mixing of its elements on one kind of site, as in a solid solution, would usually lower the conductivity, and greatly if their masses differ widely.", "An element's sites are numbered in the order in which the structure lists them.", "Wavevectors q are in the reciprocal axes of the conventional cell."], "caution": "Some of these results are doubtful; see the notes after them.", "values": {"conductivity_W_per_m_K": null}, "structure": {"cell": {"a": 6.156, "b": 10.51, "c": 14.463}, "sites": [["Cs", "8i", 0, 0, 0.34], ["Ni", "4a", 0, 0, 0], ["Ni", "8e", 0.25, 0.25, 0], ["Se", "16m", 0, 0.1676, 0.1046]], "relaxed_in": "r²SCAN+rVV10", "starting_structure": "a calculated one from the Materials Project"}, "ground_state": {"method": "r²SCAN+rVV10", "program": "dft", "energy_above_hull_meV_per_atom": 0, "magnetic_order": "none"}, "notes_on_the_results": {"notes": ["The conductivity isn't settled, since in displacements as large as thermal motion's at 600 K the cubic forces are 30.2% of the harmonic ones, and we trust force constants of the lattice at rest only up to 30%. Its phonons' widths are on average 3.2% of their frequencies. The fitted force constants give no imaginary phonon.", "The solution itself came to 1.07 W/(m K), as a mean over directions. That and the figures below may be far off, and count as no values. In our tests, crystals that were too anharmonic mostly came out at 0.4 to 0.9 times their measured conductivities, but CuI at 4 times. The force constants were fitted to the forces in 132 randomly displaced supercells, with Born charges found by perturbation theory with r²SCAN.", "By direction, the solution came to 1.48 W/(m K) along a, 1.40 along b and 0.32 along c.", "The heat capacity is 1.57 MJ/(m³ K). In displacements as large as classical thermal motion's, the cubic forces are 30% of the harmonic ones. The strongest bonds set that figure, which says little of a loosely held atom. Over all the modes, most of which carry little heat, the phonons' widths are on average 3.2% of their frequencies, and would be 2.1% without four-phonon scattering. Four-phonon collisions make 20% of the scattering of those that carry the heat.", "Half of the heat is carried by phonons below 40 cm⁻¹, and nine tenths below 117, in a spectrum that reaches 302 and whose widest gap runs from 228 to 255. Half is carried by free paths of over 8.3 nm, in modes that hold 2.6% of the heat capacity. Half is carried by phonons that are faster than 1.6 km/s, and half by those that live longer than 4.9 ps. These medians follow whichever modes still carry the heat, so more scattering can raise them. Those figures are of the mean over directions. In the worst one, half of the heat is carried by modes that hold 0.14% of the heat capacity, and the carriers' velocities have a median component that way of 1.2 km/s, and their lifetimes a median of 13 ps. In the best, those are 2.0%, 1.4 km/s and 4.7 ps.", "By frequency, in steps of 20 cm⁻¹ from zero, the shares of the heat are 17, 34, 22, 7, 9, 2, 5 and 1%, with 4% above 160. By branch, counted from the lowest at each wavevector, the first 6 carry 22, 21, 25, 4, 1 and 3%, and the other 21 together 24%.", "These are the 8 modes with the largest shares of the heat on this mesh of 1,100 wavevectors, each with its number of equivalent wavevectors, its frequency, speed and lifetime, and their joint share: branch 3 at q = (1/11, 1/5, 1/5), ×8, 30 cm⁻¹, 3.3 km/s, 9.8 ps, 2.1%; branch 3 at q = (0, 1/5, 0), ×2, 23 cm⁻¹, 3.6 km/s, 19 ps, 1.9%; branch 3 at q = (1/11, 0, 0), ×2, 18 cm⁻¹, 3.6 km/s, 25 ps, 1.8%; branch 3 at q = (0, 0, 1/5), ×2, 10 cm⁻¹, 2.2 km/s, 74 ps, 1.8%; branch 3 at q = (0, 1/5, 1/5), ×4, 25 cm⁻¹, 3.4 km/s, 13 ps, 1.7%; branch 3 at q = (1/11, 1/5, 0), ×4, 29 cm⁻¹, 3.5 km/s, 12 ps, 1.6%; branch 3 at q = (1/11, 0, 1/5), ×4, 20 cm⁻¹, 3.3 km/s, 13 ps, 1.4%; branch 3 at q = (1/11, 1/5, 2/5), ×8, 32 cm⁻¹, 2.8 km/s, 7.5 ps, 1.0%. The modes nearest Γ also stand for the longer waves that the mesh misses, so their shares, and those of the lowest frequencies, depend on the mesh. The four-phonon rates are sampled at random, so the lifetime and share of a mode that is scattered mostly that way can be far off.", "It would be 25% higher without four-phonon scattering, 1% higher with one isotope of each element, and the same by relaxation times. Tunnelling between modes gives 9% of it, or 0.09 W/(m K), which is left out of the shares of the heat above. Our own correction for the longest sound waves, which phono3py's mesh samples poorly, gives 7% of the conductivity. In grains of 100 nm, whose walls scatter every phonon, it is 0.93 W/(m K), or 87% as much. That includes 0.09 W/(m K) of tunnelling, which was calculated again with the walls' scattering added to the modes' widths. Of the heat in those grains, tunnelling aside, half is carried below 43 cm⁻¹ and nine tenths below 126, and the lowest three branches carry 64%. With tunnelling, the conductivity within such a grain is 1.32 W/(m K) along a, 1.24 along b and 0.25 along c. Tunnelling isn't calculated again for the mean values without four-phonon scattering and with one isotope of each element, but is held at 0.09 W/(m K).", "By the fitted force constants, the lowest optical mode at Γ is 58 cm⁻¹, moving the atoms mostly along c, with 65% of its kinetic energy on Cs, 24% on Se and 12% on Ni; and the lowest mode of the waves that double the cell, at the zone-boundary point q = (0, 0, 1), is 18 cm⁻¹, moving the atoms mostly along b, with 40% of its kinetic energy on Se, 37% on Cs and 23% on Ni (15% on Ni2). Under 40 cm⁻¹ the fit can be off by tens of cm⁻¹, and can hide a weak instability. A mode can be low because its atoms are heavy, so these shares needn't show which atom is held most loosely.", "A separate calculation of its harmonic spectrum, by frozen waves, found no imaginary mode at its own wavevectors.", "The remaining notes are on the crystal's structure and ground state.", "At its size, the gap in r²SCAN+rVV10 is typically 20 to 40% too narrow, by our tests, and can be under half the real one."]}, "run_times": {"this_property": ["Drawing of randomly displaced supercells: 1 s on 4 vCPUs (Intel Xeon).", "r²SCAN+rVV10 single point, 128 runs: from 7 s (36 atoms, 6 k-points) to 54 s (45 atoms, 2×2×2 k-mesh) on 16 vCPUs (AMD EPYC), summing to 30 min.", "r²SCAN+rVV10 single point, 8 runs (27 atoms): from 11 s to 28 s (both of those: 9 k-points) on 4 vCPUs (AMD EPYC), summing to 2.5 min.", "r²SCAN DFPT permittivity and Born charges with their ground state (9 atoms, 5×5×5 k-mesh, further k-points of its own for the field's response): 22 s on 16 vCPUs (AMD EPYC).", "phono3py and FourPhonon, phonon Boltzmann transport with three-phonon scattering and randomly sampled four-phonon processes, after a fit of force constants to given forces (9 atoms, 1,100 three-phonon q-points): 4.1 min on 16 vCPUs (AMD EPYC).", "Together these used 9.5 vCPU-hours."]}}